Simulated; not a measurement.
{"series": "infrared bands: dissociative adsorption, as the crystal changes (reaction: B₂H₆(g) → BH₃* + BH₃(g); face: (001)-2×1; cover of the other sites: H; site: the two atoms of one dimer)", "what_changes": "the crystal", "about": "These values are gathered from the members' own records, and the series may have further members that aren't given here. A pair of members is compared in the methods that have both. The methods disagree on it if two put it in opposite orders, each by more than any stated margin, and it's otherwise too close to tell if one is within that margin. Signs are counted likewise. A percentage is null where the mean size is within the margin. Agreement between methods doesn't show that they're right.", "quantities": [{"quantity": "the harmonic wavenumber of the mean M–H stretch of MH₂, after the step, in cm⁻¹", "methods_and_checks": ["Plane-wave PAW DFT on slabs in VASP 6.6.1, with each method's force constants at its own minimum, for the atoms around the named group alone. In the quantity's name, M stands for an added group's central atom, A for one of the face's own atoms other than C, N, O or a chalcogen, and Hal for a halogen. A mean is over r²SCAN+rVV10's modes of that motion, by our code's assignment, whatever their phase or intensity, so neither it nor a highest mode need be where a member's band peaks. The other methods' modes are matched to those. Anharmonicity, which these values lack, lowers a stretch of H by about 4%, or more if it's hydrogen-bonded. Against 31 measured bands of groups on semiconductors, r²SCAN+rVV10's wavenumbers (with anharmonicity for stretches of H, and otherwise harmonic) are a median 0.6% off, or 12 cm⁻¹, with 12 too high. 30 are within 6%, and the worst is 7% off. Of 23 differences of 20 cm⁻¹ or more between like bands, 23 have the right sign, and their median error is 30%. That passed our marks, which were a median of 2.5%, nine in ten within 6%, four signs in five, and differences to 50%."], "members": [{"member": "Ge, at the two atoms of one dimer (bare Ge and bare Ge)", "note": "Here it's the mean B–H stretch of BH₂ on two Ge.", "r²SCAN+rVV10": 2572.0, "rev-vdW-DF2": 2514.0, "PBEsol": 2513.0}, {"member": "Si, at the two atoms of one dimer (bare Si and bare Si)", "note": "Here it's the mean B–H stretch of BH₂ on two Si.", "r²SCAN+rVV10": 2558.0, "rev-vdW-DF2": 2500.0, "PBEsol": 2501.0}, {"member": "Si₀.₂₅Ge₀.₇₅, at the two atoms of one dimer (bare Si and bare Si)", "note": "Here it's the mean B–H stretch of BH₂ on two Si.", "r²SCAN+rVV10": 2554.0, "rev-vdW-DF2": 2496.0, "PBEsol": 2497.0}], "agreement": {"margin": 10.0, "all methods": {"on_each_member's_sign": {"agree": 3, "disagree": 0}, "on_each_pair's_order": {"agree": 2, "disagree": 0, "too_close_to_tell": 1}}, "rev-vdW-DF2 against r²SCAN+rVV10": {"on_each_member's_sign": {"agree": 3, "disagree": 0}, "on_each_pair's_order": {"agree": 2, "disagree": 0, "too_close_to_tell": 1}, "mean_difference": -58.0, "mean_absolute_difference_as_percent_of_the_mean_size": 2.3, "mean_absolute_difference_in_changes_between_members_as_percent_of_their_mean_size": 0.0}, "PBEsol against r²SCAN+rVV10": {"on_each_member's_sign": {"agree": 3, "disagree": 0}, "on_each_pair's_order": {"agree": 2, "disagree": 0, "too_close_to_tell": 1}, "mean_difference": -57.7, "mean_absolute_difference_as_percent_of_the_mean_size": 2.3, "mean_absolute_difference_in_changes_between_members_as_percent_of_their_mean_size": 11.1}}}, {"quantity": "the harmonic wavenumber of the mean scissor of MH₂, after the step, in cm⁻¹", "methods_and_checks": ["Plane-wave PAW DFT on slabs in VASP 6.6.1, with each method's force constants at its own minimum, for the atoms around the named group alone. In the quantity's name, M stands for an added group's central atom, A for one of the face's own atoms other than C, N, O or a chalcogen, and Hal for a halogen. A mean is over r²SCAN+rVV10's modes of that motion, by our code's assignment, whatever their phase or intensity, so neither it nor a highest mode need be where a member's band peaks. The other methods' modes are matched to those. Anharmonicity, which these values lack, lowers a stretch of H by about 4%, or more if it's hydrogen-bonded. Against 31 measured bands of groups on semiconductors, r²SCAN+rVV10's wavenumbers (with anharmonicity for stretches of H, and otherwise harmonic) are a median 0.6% off, or 12 cm⁻¹, with 12 too high. 30 are within 6%, and the worst is 7% off. Of 23 differences of 20 cm⁻¹ or more between like bands, 23 have the right sign, and their median error is 30%. That passed our marks, which were a median of 2.5%, nine in ten within 6%, four signs in five, and differences to 50%."], "members": [{"member": "Ge, at the two atoms of one dimer (bare Ge and bare Ge)", "note": "Here it's the mean scissor of BH₂ on two Ge.", "r²SCAN+rVV10": 1053.0, "rev-vdW-DF2": 1021.0, "PBEsol": 1000.0}, {"member": "Si, at the two atoms of one dimer (bare Si and bare Si)", "note": "Here it's the mean scissor of BH₂ on two Si.", "r²SCAN+rVV10": 1059.0, "rev-vdW-DF2": 1029.0, "PBEsol": 1006.0}, {"member": "Si₀.₂₅Ge₀.₇₅, at the two atoms of one dimer (bare Si and bare Si)", "note": "Here it's the mean scissor of BH₂ on two Si.", "r²SCAN+rVV10": 1056.0, "rev-vdW-DF2": 1025.0, "PBEsol": 1002.0}], "agreement": {"margin": 10.0, "all methods": {"on_each_member's_sign": {"agree": 3, "disagree": 0}, "on_each_pair's_order": {"agree": 0, "disagree": 0, "too_close_to_tell": 3}}, "rev-vdW-DF2 against r²SCAN+rVV10": {"on_each_member's_sign": {"agree": 3, "disagree": 0}, "on_each_pair's_order": {"agree": 0, "disagree": 0, "too_close_to_tell": 3}, "mean_difference": -31.0, "mean_absolute_difference_as_percent_of_the_mean_size": 2.9, "mean_absolute_difference_in_changes_between_members_as_percent_of_their_mean_size": null}, "PBEsol against r²SCAN+rVV10": {"on_each_member's_sign": {"agree": 3, "disagree": 0}, "on_each_pair's_order": {"agree": 0, "disagree": 0, "too_close_to_tell": 3}, "mean_difference": -53.3, "mean_absolute_difference_as_percent_of_the_mean_size": 5.1, "mean_absolute_difference_in_changes_between_members_as_percent_of_their_mean_size": null}}}]}